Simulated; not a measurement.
{"material": "Cmcm ZrSi₂(010) on Cmcm YGe₃(021)", "family": "joints between two conductors", "design": {"substrate": "YGe3", "film": "ZrSi2", "fit": 1}, "method": "One abrupt interface between two stoichiometric slabs in vacuum, at 0 K, with the film strained to the substrate. Indices are on the axes of each space group's standard setting. Each crystal was relaxed beforehand in r²SCAN+rVV10 in VASP. The learned potential PET-MAD ranked its faces and endings, and with D3 chose the arrangement, and but for magnetic metals and some other magnets set the film's thinning and inner displacements and each slab's far face, which DFT holds as they are. r²SCAN+rVV10 in our DFT code (PAW, 480 eV, dipole correction) relaxed up to 6 Å on each side of the interface, and the same atoms of each slab alone, for up to three pairs of endings. The values are those of the pair with the highest work of separation less the cost of its two cuts, which is the potential's less what the bare slabs gain in DFT.", "check_against_measurements": {"summary": "The works were compared with published values for 30 pairs. The 6 pairs of solid elements, whose values rest on estimated surface energies, were 0.27 J/m² off (root mean square), but the 24 of a metal on a carbide, nitride or boride, mostly measured as liquid drops and then raised by 28% (the median by which the solid metals' calculated surface energies exceed their liquids' measured surface tensions), were 1.3 J/m² too high on average, and their differences hardly beat predicting none (1.15 against 1.26 J/m²). The work functions of 41 faces, nearly all of elements, were 0.31 eV off, and 0.11 eV too low on average. Works between other compounds, and the distance, are unchecked. About a fifth of the library was added after this comparison: most of its magnets, ordered alloys and semimetals, every crystal of over 24 atoms, and those with Pr, Nd or a noble gas.", "properties": {"work of separation": {"bar": "missed, with an error in a change of 1.18 J/m², against a bar of 0.45 and 1.44 for predicting no change", "least_change_taken_as_resolved": "1.45 J/m²"}, "contact potential": {"bar": "missed, with an error in a change of 0.41 eV, against a bar of 0.30 and 0.82 for predicting no change", "least_change_taken_as_resolved": "0.45 eV"}}}, "warnings": ["Nothing tests how far the two crystals would react in time, or whether this interface could be grown. Other faces, endings or oxygen contents can give very different values."], "substrate": {"formula": "YGe3", "space_group": "Cmcm", "lattice_lengths_A": [3.998, 21.045, 3.886], "face": "(021)", "cells_in_the_ending": 1, "outer_planes_before_relaxing": "Ge₂, YGe at 0.9 Å, YGe at 1.7 Å, Ge₂ at 2.6 Å", "on_the_relaxed_bare_face": "each element's outermost atom lies at a depth of 0.0 Å for Ge and 0.9 Å for Y", "bare_work_function_eV": 4.53}, "film": {"formula": "ZrSi2", "space_group": "Cmcm", "lattice_lengths_A": [3.682, 14.811, 3.664], "face": "(010)", "cells_in_the_ending": 1, "outer_planes_before_relaxing": "Zr, Si at 0.8 Å, Si at 2.3 Å", "on_the_relaxed_bare_face": "each element's outermost atom lies at a depth of 0.0 Å for Zr and 0.4 Å for Si", "note": "The lattice lengths are the unstrained crystal's, and the bare levels the strained film's.", "bare_work_function_eV": 3.47}, "fit": "7 cells of ZrSi₂(010) on 2 of YGe₃(021), with [102] along [100], in 89.7 Å² and 148 atoms; the film is strained by −1.0% and −4.1% in the plane and +2.3% along its normal", "values": {"work_of_separation_J_per_m2": 2.59, "shortest_distance_across_A": 2.48, "contact_potential_eV": -1.06}, "standard_errors": {}, "definitions": {"work_of_separation_J_per_m2": "The energy to part the interface into two relaxed slabs, with the film still strained.", "shortest_distance_across_A": "The shortest distance between an atom of the substrate and one of the film.", "contact_potential_eV": "The film's work function less the substrate's, on the bare faces that join."}, "search": ["the learned potential PET-MAD, with D3's dispersion, relaxed 30 placings of 3 pairs of endings, and has a work of separation of 2.67 J/m² for this one", "YGe₃ ends, before relaxing and in one cell of its face, in Ge₂, YGe at 0.9 Å, YGe at 1.7 Å, Ge₂ at 2.6 Å", "ZrSi₂ ends, before relaxing and in one cell of its face, in Zr, Si at 0.8 Å, Si at 2.3 Å"], "other_endings": ["in the same DFT with ZrSi₂ ending in Si, Zr at 0.8 Å, Si₂ at 2.9 Å, which ranks 0.38 J/m² behind: contact potential −0.15 eV and work of separation 2.10 J/m², with a bare work function of 4.38 eV for ZrSi₂ and Si–Ge nearest across (its joined cell's furthest atom, of Ge, moved 0.73 Å)", "in the same DFT with ZrSi₂ ending in Si₂, Zr at 2.1 Å, Si at 2.9 Å, which ranks 0.73 J/m² behind: contact potential +0.92 eV and work of separation 1.86 J/m², with a bare work function of 5.45 eV for ZrSi₂ and Si–Ge nearest across (its joined cell's furthest atom, of Ge, moved 0.41 Å)"], "bonding": "shortest distance across 2.48 Å (Si–Ge, the film's atom first); contacts within 1.17 times their covalent radii and 0.7 Å of both atoms' shortest: Si–Ge 2.2 per nm² at 2.48–2.57 Å, Zr–Ge 16.7 per nm² at 2.65–3.19 Å, Zr–Y 3.3 per nm² at 3.27–3.55 Å", "structure": {"cell_A": [[-7.997, 0.0, 0.0], [1.999, -11.217, 0.0], [0.0, 0.0, 43.2]], "symbols": "Ge Ge Ge Y Y Ge Ge Ge Ge Ge Ge Y Y Ge Ge Ge Ge Ge Ge Y Y Ge Ge Ge Ge Ge Ge Y Y Ge Ge Ge Ge Ge Ge Y Y Ge Ge Ge Ge Ge Ge Y Y Ge Ge Ge Ge Ge Ge Y Y Ge Ge Ge Ge Ge Ge Y Y Ge Ge Ge Si Si Zr Si Si Zr Si Si Zr Si Si Zr Si Si Zr Si Si Zr Si Si Zr Si Si Zr Si Si Zr Si Si Zr Si Si Zr Si Si Zr Si Si Zr Si Si Zr Si Si Zr Si Si Zr Si Si Zr Si Si Zr Si Si Zr Si Si Zr Si Si Zr Si Si Zr Si Si Zr Si Si Zr Si Si Zr Si Si Zr Si Si Zr Si Si Zr", "substrate_atoms": 64, "positions_from_the_learned_potential_A": [[-6.0, -2.24, 7.72], [-0.0, -7.11, 7.53], [-3.99, -11.17, 8.51], [-6.0, -5.08, 8.49], [-5.99, -8.96, 8.98], [-0.0, -3.07, 9.29], [0.0, -6.78, 9.96], [0.01, -0.7, 10.01], [-5.99, -3.71, 11.16], [0.0, -8.94, 11.24], [-6.0, -1.43, 12.11], [-6.0, -6.53, 12.14], [-6.0, -10.51, 12.75], [-0.0, -4.43, 12.92], [-0.0, -8.11, 13.63], [-0.0, -2.12, 13.78], [-6.0, -5.06, 14.76], [-0.0, -10.28, 14.9], [-6.0, -2.75, 15.62], [-6.0, -7.88, 15.79], [0.01, -0.64, 16.39], [0.01, -5.76, 16.43], [-0.03, -9.45, 17.31], [0.07, -3.47, 17.33], [-6.05, -6.58, 18.5], [-6.03, -0.37, 18.59], [-5.98, -4.17, 19.2], [-6.04, -9.42, 19.54], [-0.05, -2.05, 19.95], [-0.04, -7.14, 19.96], [-0.1, -11.19, 20.8], [0.37, -4.82, 21.18], [-2.0, -2.24, 7.72], [-4.0, -7.11, 7.53], [0.01, -11.17, 8.51], [-2.0, -5.08, 8.49], [-2.0, -8.96, 8.98], [-4.0, -3.07, 9.29], [-4.0, -6.78, 9.96], [-3.99, -0.7, 10.01], [-1.99, -3.71, 11.16], [-4.0, -8.94, 11.24], [-2.0, -1.43, 12.11], [-2.0, -6.53, 12.14], [-2.0, -10.51, 12.75], [-4.0, -4.43, 12.92], [-4.0, -8.11, 13.63], [-4.0, -2.12, 13.78], [-2.0, -5.06, 14.76], [-4.0, -10.28, 14.9], [-2.0, -2.75, 15.62], [-2.0, -7.88, 15.79], [-4.03, -0.63, 16.38], [-3.99, -5.75, 16.42], [-4.01, -9.46, 17.32], [-3.91, -3.46, 17.34], [-2.08, -6.5, 18.58], [-2.03, -0.48, 18.43], [-1.95, -4.1, 19.22], [-2.03, -9.41, 19.56], [-4.06, -2.08, 19.89], [-4.07, -7.33, 20.3], [-6.08, -0.08, 21.19], [-3.83, -4.91, 20.62], [-1.1, -5.65, 35.67], [-0.39, -3.24, 35.66], [0.47, -4.85, 33.45], [-1.96, -4.05, 32.67], [-6.67, -6.45, 31.11], [-1.1, -5.64, 30.26], [-0.25, -7.25, 28.11], [0.47, -4.85, 28.09], [-0.4, -3.27, 25.95], [-1.14, -5.66, 25.05], [0.47, -4.83, 23.65], [-0.24, -7.2, 22.71], [0.61, -8.86, 35.67], [-6.68, -6.45, 35.66], [-5.81, -8.05, 33.45], [-0.25, -7.25, 32.67], [-4.96, -9.65, 31.11], [0.61, -8.85, 30.26], [1.47, -10.45, 28.11], [-5.81, -8.05, 28.09], [-6.68, -6.44, 25.93], [0.59, -8.84, 25.02], [-5.86, -8.08, 23.4], [1.51, -10.53, 22.85], [-7.67, -0.85, 35.67], [-4.96, -9.65, 35.66], [-6.1, -0.04, 33.45], [1.47, -10.46, 32.67], [-5.24, -1.64, 31.11], [-7.67, -0.84, 30.26], [-6.81, -2.44, 28.11], [-6.1, -0.04, 28.09], [-4.97, -9.64, 25.95], [-7.71, -0.88, 25.14], [-6.1, -0.02, 23.74], [-6.75, -2.42, 22.91], [-5.96, -4.05, 35.67], [-5.25, -1.64, 35.66], [-4.39, -3.25, 33.45], [-6.81, -2.44, 32.67], [-3.53, -4.84, 31.11], [-5.96, -4.04, 30.26], [-5.1, -5.65, 28.11], [-4.39, -3.24, 28.09], [-5.22, -1.63, 25.96], [-5.91, -4.02, 25.09], [-4.35, -3.24, 23.41], [-5.12, -5.66, 22.81], [-4.24, -7.26, 35.67], [-3.53, -4.85, 35.66], [-2.67, -6.45, 33.45], [-5.1, -5.65, 32.67], [-1.82, -8.05, 31.11], [-4.25, -7.25, 30.26], [-3.39, -8.85, 28.11], [-2.67, -6.45, 28.09], [-3.53, -4.86, 25.94], [-4.25, -7.26, 24.98], [-2.67, -6.46, 23.4], [-3.47, -8.88, 22.73], [-2.53, -10.46, 35.67], [-1.82, -8.05, 35.66], [-0.96, -9.66, 33.45], [-3.39, -8.85, 32.67], [-2.1, -0.04, 31.11], [-2.53, -10.45, 30.26], [-3.67, -0.84, 28.11], [-0.96, -9.65, 28.09], [-1.82, -8.03, 25.94], [-2.49, -10.4, 25.12], [-0.99, -9.59, 23.43], [-3.69, -0.77, 22.88], [-2.81, -2.45, 35.67], [-2.11, -0.04, 35.66], [-1.24, -1.64, 33.45], [-3.67, -0.84, 32.67], [-0.39, -3.24, 31.11], [-2.82, -2.44, 30.26], [-1.96, -4.04, 28.11], [-1.25, -1.64, 28.09], [-2.1, -0.03, 25.94], [-2.8, -2.46, 25.03], [-1.22, -1.69, 23.44], [-1.94, -4.05, 22.67]], "relaxed_positions_A": [[-6.0, -2.24, 7.72], [-0.0, -7.11, 7.53], [-3.99, -11.17, 8.51], [-6.0, -5.08, 8.49], [-5.99, -8.96, 8.98], [-0.0, -3.07, 9.29], [0.0, -6.78, 9.96], [0.01, -0.7, 10.01], [-5.99, -3.71, 11.16], [0.0, -8.94, 11.24], [-6.0, -1.43, 12.11], [-6.0, -6.53, 12.14], [-6.0, -10.51, 12.75], [0.0, -4.43, 12.92], [0.0, -8.11, 13.63], [0.0, -2.12, 13.78], [-6.0, -5.06, 14.76], [0.0, -10.28, 14.9], [-6.0, -2.75, 15.62], [-6.0, -7.88, 15.79], [0.01, -0.66, 16.39], [-0.01, -5.74, 16.41], [-0.02, -9.45, 17.33], [0.08, -3.49, 17.34], [-5.95, -6.56, 18.55], [-6.04, -0.37, 18.59], [-5.97, -4.16, 19.22], [-6.02, -9.39, 19.57], [-0.08, -2.03, 19.96], [0.0, -7.14, 20.0], [-0.08, -11.18, 20.81], [0.35, -4.78, 21.23], [-2.0, -2.24, 7.72], [-4.0, -7.11, 7.53], [0.01, -11.17, 8.51], [-2.0, -5.08, 8.49], [-2.0, -8.96, 8.98], [-4.0, -3.07, 9.29], [-4.0, -6.78, 9.96], [-3.99, -0.7, 10.01], [-1.99, -3.71, 11.16], [-4.0, -8.94, 11.24], [-2.0, -1.43, 12.11], [-2.0, -6.53, 12.14], [-2.0, -10.51, 12.75], [-4.0, -4.43, 12.92], [-4.0, -8.11, 13.63], [-4.0, -2.12, 13.78], [-2.0, -5.06, 14.76], [-4.0, -10.28, 14.9], [-2.0, -2.75, 15.62], [-2.0, -7.88, 15.79], [-4.03, -0.65, 16.38], [-4.0, -5.73, 16.38], [-4.01, -9.45, 17.32], [-3.92, -3.48, 17.33], [-2.01, -6.5, 18.57], [-2.04, -0.49, 18.43], [-1.99, -4.08, 19.12], [-2.01, -9.42, 19.6], [-4.05, -2.06, 19.9], [-4.01, -7.27, 20.34], [-6.09, -0.07, 21.22], [-3.77, -4.83, 20.72], [-1.1, -5.65, 35.75], [-0.4, -3.24, 35.74], [0.47, -4.84, 33.53], [-1.96, -4.04, 32.76], [-6.68, -6.44, 31.19], [-1.11, -5.64, 30.34], [-0.25, -7.24, 28.19], [0.46, -4.84, 28.17], [-0.39, -3.26, 26.02], [-1.13, -5.66, 25.13], [0.48, -4.83, 23.71], [-0.25, -7.17, 22.75], [0.61, -8.85, 35.75], [-6.68, -6.44, 35.74], [-5.82, -8.05, 33.53], [-0.25, -7.25, 32.76], [-4.96, -9.65, 31.19], [0.61, -8.85, 30.34], [1.46, -10.45, 28.19], [-5.82, -8.05, 28.17], [-6.68, -6.44, 26.01], [0.58, -8.85, 25.08], [-5.88, -8.06, 23.5], [1.51, -10.53, 22.88], [-7.67, -0.84, 35.75], [-4.97, -9.65, 35.74], [-6.1, -0.04, 33.53], [1.46, -10.45, 32.76], [-5.25, -1.63, 31.19], [-7.68, -0.83, 30.34], [-6.82, -2.44, 28.19], [-6.1, -0.03, 28.17], [-4.97, -9.64, 26.01], [-7.71, -0.86, 25.18], [-6.1, -0.03, 23.78], [-6.74, -2.42, 22.93], [-5.96, -4.05, 35.75], [-5.25, -1.64, 35.74], [-4.39, -3.24, 33.53], [-6.82, -2.44, 32.76], [-3.54, -4.84, 31.19], [-5.96, -4.04, 30.34], [-5.11, -5.64, 28.19], [-4.39, -3.24, 28.17], [-5.23, -1.62, 26.02], [-5.91, -4.01, 25.15], [-4.35, -3.24, 23.45], [-5.12, -5.65, 22.85], [-4.25, -7.25, 35.75], [-3.54, -4.84, 35.74], [-2.68, -6.45, 33.53], [-5.1, -5.64, 32.76], [-1.82, -8.04, 31.19], [-4.25, -7.24, 30.34], [-3.39, -8.85, 28.19], [-2.68, -6.44, 28.17], [-3.53, -4.85, 26.0], [-4.26, -7.26, 25.06], [-2.66, -6.47, 23.51], [-3.49, -8.86, 22.77], [-2.53, -10.46, 35.75], [-1.82, -8.05, 35.74], [-0.96, -9.65, 33.53], [-3.39, -8.85, 32.76], [-2.11, -0.03, 31.19], [-2.54, -10.45, 30.34], [-3.68, -0.83, 28.19], [-0.96, -9.65, 28.17], [-1.83, -8.03, 26.0], [-2.47, -10.4, 25.14], [-0.99, -9.57, 23.43], [-3.68, -0.76, 22.88], [-2.82, -2.44, 35.75], [-2.11, -0.03, 35.74], [-1.25, -1.64, 33.53], [-3.68, -0.84, 32.76], [-0.39, -3.24, 31.19], [-2.82, -2.44, 30.34], [-1.96, -4.04, 28.19], [-1.25, -1.64, 28.17], [-2.11, -0.04, 26.01], [-2.81, -2.45, 25.08], [-1.21, -1.69, 23.51], [-1.93, -4.07, 22.79]], "largest_force_eV_per_A": 0.028}, "run_times": ["structure search with the learned potential PET-MAD and D3 (148 atoms): 279 s on 16 vCPUs (AMD EPYC).", "r²SCAN+rVV10 relaxation of a slab in our DFT code, 7 runs (64 to 148 atoms): 19 to 336 s each on 16 vCPUs (AMD EPYC, Intel Xeon).", "r²SCAN+rVV10 single point of a slab in our DFT code, 3 runs (148 atoms): 114 to 147 s each on 60 vCPUs (Intel Xeon).", "r²SCAN+rVV10 single point of a slab in our DFT code, 4 runs (64 to 84 atoms): 35 to 77 s each on 16 vCPUs (AMD EPYC)."]}